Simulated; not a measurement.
{"formula": "Na3CrV2S6", "space_group": "C2/m", "property": "magnetic ordering temperature, exchange couplings and magnons", "method": {"name": "r²SCAN fit to collinear orders' energies, with a classical Monte Carlo", "program": "The DFT code and UppASD 6.0.2", "known_error": "On insulators in our tests, it came within a quarter of the measured ordering temperature for 8 of 17, and was mostly too high."}, "notes": ["These values belong to the calculated collinear order, which may well not be the real one, and another order would have others.", "The couplings are from the energies of collinear orders, with the relaxed crystal held. 23 runs were made, in cells of up to 24 atoms. The k-meshes have 48 to 100 points.", "The Curie–Weiss temperature is much rougher than an ordering temperature, and can have the wrong sign where couplings compete.", "For Cr, Mn, Fe and Ni, r²SCAN's couplings are about 1.2 to 2.2 times too strong (judging by Alaei et al., arXiv:2504.15764). Classical spins order too low, which partly hides that in the temperature.", "The remaining notes are on the crystal's structure and ground state.", "r²SCAN can choose the wrong magnetic order, or give one to a crystal that really has none."], "caution": "Some of these results are doubtful; see the notes after them.", "structure": {"cell": {"a": 6.23, "b": 10.692, "c": 6.827, "beta": 107.69}, "sites": [["Na", "2a", 0, 0, 0], ["Na", "4g", 0, 0.3308, 0], ["Cr", "2d", 0, 0.5, 0.5], ["V", "4h", 0, 0.1623, 0.5], ["S", "4i", 0.2404, 0, 0.7068], ["S", "8j", 0.2312, 0.3343, 0.7033]], "relaxed_in": "r²SCAN", "starting_structure": "a calculated one from the Alexandria database"}, "values": {"curie_temperature_K": null}, "ground_state": {"method": "r²SCAN", "program": "dft", "energy_above_hull_meV_per_atom": 4, "magnetic_order": "ferromagnetic", "kind_of_order_is_decided_in_this_method": false}, "notes_on_the_results": {"notes": ["The fit is too poor for any of the figures below to be given as a value. Such a misfit comes from couplings of more than two spins, from orbitals that are filled differently in different orders, or from longer couplings than could be fitted.", "They are fitted to E = −Σ J e·e over pairs of unit vectors, so a positive J favours parallel spins. There are 8 couplings, out to 6.8 Å, which take in those of longer bonds. Of the couplings, 5 are too small to tell from none, and taken as none. The fit has no separate term for one bond within that reach, at 6.23 Å, so its coupling is either missing or taken in by others. The fit misses the energies by 3.4 meV per spin, where those energies span 34 meV per spin. The spins are Cr 3.0 and V 2.0 μB, by the orders' net moments.", "The chief couplings in meV, each with the first atom's number of such neighbours: V–V +22.1 (1 at 3.47 Å), +7.9 (2 at 3.64 Å); Cr–V +1.6 (4 at 3.57 Å).", "All of one atom's couplings add up to: Cr +6.41, V +41.2 meV.", "In the model this order is stable against every small turn, so no spiral, canting or other order lies lower.", "In a classical Monte Carlo (UppASD) it orders at 46 K, against 149 K in mean field. In one direction its order has next to no stiffness, since its layers or chains are hardly coupled or since couplings cancel, and a lone layer or chain of such spins never quite orders. So the Monte Carlo's figure is only an estimate: the temperature at which the order spreads across the finite sample that was simulated, or across one of its layers. Whether and where the real crystal orders would depend on its anisotropy and on quantum fluctuations, which are left out. The Curie–Weiss temperature is +87 K for these classical spins.", "Magnons, by UppASD's linear spin-wave theory without anisotropy: their band is 79 meV wide, and some spins twist almost freely, at least in one direction, so no stiffness is given for the long waves.", "With the same couplings, quantum spins that all had one S would have mean-field and Curie–Weiss temperatures (S + 1)/S times as large as these classical ones. But the model's moments differ in size, and if the real spins do too, no such factor holds.", "The remaining notes are on the crystal's structure and ground state.", "The magnetic order is undecided, since the lowest states are too close to rank with confidence.", "The gap depends on the order: in r²SCAN and on the same k-points, another state, with opposed spins and no net moment, has a gap that is 0.11 eV wider.", "Calculated moments can open a gap as narrow as this crystal's in one that is really a metal, as r²SCAN's do in TaSe₂, though a real gap may also be wider."]}, "run_times": {"this_property": ["r²SCAN single point, 3 runs (12 atoms, 100 k-points, spin-polarised): 27 to 56 s each on 4 vCPUs (Intel Xeon), summing to 1.9 min.", "r²SCAN single point, 20 runs (24 atoms, spin-polarised): from 15 s to 88 s (both of those: 50 k-points) on 16 vCPUs (Intel Xeon), summing to 12 min.", "UppASD, classical Heisenberg Monte Carlo temperature scan with the model's ground state and spin waves (3 spins and 7 couplings per cell, supercells of some thousands of spins): 38 s on 16 vCPUs (AMD EPYC).", "Together these used 3.4 vCPU-hours."]}}